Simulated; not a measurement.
{"formula": "Sr2CdGe2OS6", "space_group": "P-42_1m", "property": "an insulator's quasiparticle gap, as photoemission measures it", "method": {"name": "a repeat of G₀W₀, starting from the crystal as relaxed in r²SCAN", "program": "VASP 6.6.1", "settings": {"start": "r²SCAN"}, "as_run": ["G₀W₀ was repeated only on a coarser k-mesh and with the smaller bases, with no estimate of the repeat's own error. The corrections for finer meshes and for the largest basis are our DFT code's in both results, and are unchecked."], "by_quantity": ["band gap, least direct gap: G₀W₀ from r²SCAN"], "the_first_calculation_in_general": "One step of many-body perturbation theory corrects a starting functional's band edges for screened exchange and correlation. Excitons, phonons and spin–orbit coupling, which usually lower absorption edges, are left out. Started from r²SCAN it averaged 0.1 eV above 24 simple solids' measured gaps, and started from HSE06 0.3, scattering by 0.2. From r²SCAN, shallow filled d levels left gaps too narrow, by 1.4 eV in CuCl and 0.5 in ZnO, probably partly because our basis is incomplete. Our DFT code calculates the quasiparticle levels. Our own scripts extrapolate them in plane waves and k-points, interpolate the corrections onto the crystal's denser bands, and for heavy atoms may estimate spin–orbit coupling from its effect in r²SCAN."}, "caution": "Some of these results are doubtful; see the notes after them.", "structure": {"cell": {"a": 9.665, "c": 6.24}, "sites": [["Sr", "4e", 0.1558, 0.6558, 0.4875], ["Cd", "2a", 0, 0, 0], ["Ge", "4e", 0.3762, 0.8762, 0.0951], ["O", "2c", 0, 0.5, 0.788], ["S", "4e", 0.3664, 0.8664, 0.7507], ["S", "8f", 0.0623, 0.1848, 0.7345]], "relaxed_in": "r²SCAN", "starting_structure": "a measured one from the Crystallography Open Database"}, "values": {"band_gap_by_G₀W₀_from_r²SCAN_in_eV": 4.37, "least_direct_gap_by_G₀W₀_from_r²SCAN_in_eV": 4.43, "excess_of_the_least_direct_gap_over_the_band_gap_by_G₀W₀_from_r²SCAN_in_eV": 0.06}, "notes_on_the_results": {"notes": ["VASP repeated G₀W₀ from r²SCAN on the ground state's structure, with its own PAW files, on 2 k-points. A band edge lies off that mesh, so the two codes are taken to differ there as they do on it. VASP also repeated the runs that extrapolate the basis, up to a cutoff of 165 eV in the screening, on a coarse mesh. The corrections for finer meshes and higher cutoffs are our DFT code's.", "Band gap by G₀W₀: 4.37 eV with VASP's runs in place of those of our DFT code, against 4.33 from our DFT code alone. The least direct gap is 4.43 eV, against 4.39.", "G₀W₀ was repeated only on a coarser k-mesh and with the smaller bases, with no estimate of the repeat's own error. The corrections for finer meshes and for the largest basis are our DFT code's in both results, and are unchecked."]}, "run_times": {"this_calculation": ["VASP, G₀W₀@r²SCAN quasiparticle energies with their ground state, 3 runs (24 atoms, 2 k-points): from 27 min (1,440 bands, 100 eV screening cutoff) to 49 min (2,940 bands, 165 eV screening cutoff) on 60 vCPUs (AMD EPYC), summing to 1.8 h."]}}